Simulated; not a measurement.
{"series": "Ni(tmeda)Cl2* (tmeda is tetramethylethylenediamine, C6H16N2), on the clean faces of conductors", "what_changes": "the face", "about": "These values are gathered from the members' own records, and the series may have further members that aren't given here. A pair of members is compared in the methods that have both. The methods disagree on it if two put it in opposite orders, each by more than any stated margin, and it's otherwise too close to tell if one is within that margin. Signs are counted likewise. A percentage is null where the mean size is within the margin. Agreement between methods doesn't show that they're right.", "quantities": [{"quantity": "the energy of Ni(tmeda)Cl2(g) → Ni(tmeda)Cl2*, in eV", "methods_and_checks": ["Plane-wave PAW DFT. rev-vdW-DF2 made the structures and vibrations, from starts that learned potentials proposed, and r²SCAN+rVV10, optB88-vdW and RPBE are single points on those structures. optB88-vdW is close kin to rev-vdW-DF2, so their agreement shows little, and RPBE has no dispersion, so it binds large fragments too weakly. A star marks what is adsorbed. Each fragment is alone in its cell on a clean face, where a film that grows is crowded and rough. Energies are electronic, with no zero-point energy unless they say so. Against 9 binding energies of H, O and small molecules on Ru, Rh and Ir, derived from measurements, the mean absolute error was 0.33 eV (29% of the mean size) in rev-vdW-DF2, 0.49 (43%) in r²SCAN+rVV10, 0.33 (29%) in optB88-vdW and 0.29 (25%) in RPBE. In rev-vdW-DF2, all of them were too strong. RPBE's error is mostly that of NH₃ and two alkanes, which it binds too weakly or not at all. In rev-vdW-DF2, 7 differences between them of over 0.2 eV (0.61 on average) were 25% off, and 100% had the right sign. So rev-vdW-DF2 missed our pass mark (0.2 eV and 25%, with differences under 50% off and 85% right in sign). Trends between faces are barely tested. No measured case had a halogen, a precursor or a large ligand, or was on Mo or a compound. In all 26 whole reactions that were checked against tabulated enthalpies (of metal halides, carbonyls and RuO₄), all four methods put the way from the gaseous precursor to the film too far uphill, by a mean 1.6 to 1.9 eV a molecule (47% to 57% of the mean size). Their spread doesn't show this error, and how it's shared among the steps is unknown."], "members": [{"member": "Ni(111)", "note": "Each method takes the free molecule at its own lowest spin, with 0 unpaired electrons in rev-vdW-DF2, but 2 in r²SCAN+rVV10 and 2 in RPBE. On the surface they all began from rev-vdW-DF2's spin, so one that favours another may bind it too weakly, by up to several tenths of an eV. In DFT 3 of its 4 starts didn't stay whole, and the lowest of those became Ni(tmeda)* + 2 Cl*, so this minimum may be a high and short-lived one, whose energy is no guide to how strongly the face binds it.", "rev-vdW-DF2": -2.21, "r²SCAN+rVV10": -2.38, "optB88-vdW": -2.35, "RPBE": -0.19}, {"member": "NiAl(100)", "note": "Each method takes the free molecule at its own lowest spin, with 0 unpaired electrons in rev-vdW-DF2, but 2 in r²SCAN+rVV10 and 2 in RPBE. On the surface they all began from rev-vdW-DF2's spin, so one that favours another may bind it too weakly, by up to several tenths of an eV. In DFT 3 of its 7 starts didn't stay whole, and the lowest of those became Ni(tmeda)Cl* + Cl*, so this minimum may be a high and short-lived one, whose energy is no guide to how strongly the face binds it.", "rev-vdW-DF2": -5.21, "r²SCAN+rVV10": -4.85, "optB88-vdW": -5.31, "RPBE": -3.3}, {"member": "NiAl(110)", "note": "Each method takes the free molecule at its own lowest spin, with 0 unpaired electrons in rev-vdW-DF2, but 2 in r²SCAN+rVV10 and 2 in RPBE. On the surface they all began from rev-vdW-DF2's spin, so one that favours another may bind it too weakly, by up to several tenths of an eV.", "rev-vdW-DF2": -1.61, "r²SCAN+rVV10": -1.44, "optB88-vdW": -1.77, "RPBE": -0.08}, {"member": "NiSi(010)", "note": "Each method takes the free molecule at its own lowest spin, with 0 unpaired electrons in rev-vdW-DF2, but 2 in r²SCAN+rVV10 and 2 in RPBE. On the surface they all began from rev-vdW-DF2's spin, so one that favours another may bind it too weakly, by up to several tenths of an eV. In DFT 1 of its 5 starts didn't stay whole, and the lowest of those became Ni(tmeda)Cl* + Cl*, so this minimum may be a high and short-lived one, whose energy is no guide to how strongly the face binds it. ", "rev-vdW-DF2": -2.97, "r²SCAN+rVV10": -2.58, "optB88-vdW": -3.05, "RPBE": -1.1}, {"member": "NiSi(111)", "note": "Each method takes the free molecule at its own lowest spin, with 0 unpaired electrons in rev-vdW-DF2, but 2 in r²SCAN+rVV10 and 2 in RPBE. On the surface they all began from rev-vdW-DF2's spin, so one that favours another may bind it too weakly, by up to several tenths of an eV.", "rev-vdW-DF2": -2.21, "r²SCAN+rVV10": -2.18, "optB88-vdW": -2.35, "RPBE": -0.49}, {"member": "NiSi₂(111)", "note": "Each method takes the free molecule at its own lowest spin, with 0 unpaired electrons in rev-vdW-DF2, but 2 in r²SCAN+rVV10 and 2 in RPBE. On the surface they all began from rev-vdW-DF2's spin, so one that favours another may bind it too weakly, by up to several tenths of an eV. In DFT 3 of its 4 starts didn't stay whole, and the lowest of those became Ni(tmeda)Cl* + Cl*, so this minimum may be a high and short-lived one, whose energy is no guide to how strongly the face binds it.", "rev-vdW-DF2": -1.59, "r²SCAN+rVV10": -1.36, "optB88-vdW": -1.75, "RPBE": -0.21}, {"member": "Ni₂Al₃(10-11)", "note": "Each method takes the free molecule at its own lowest spin, with 0 unpaired electrons in rev-vdW-DF2, but 2 in r²SCAN+rVV10 and 2 in RPBE. On the surface they all began from rev-vdW-DF2's spin, so one that favours another may bind it too weakly, by up to several tenths of an eV.", "rev-vdW-DF2": -4.91, "r²SCAN+rVV10": -4.47, "optB88-vdW": -5.03, "RPBE": -3.09}, {"member": "δ-Ni₂Si(100)", "note": "Each method takes the free molecule at its own lowest spin, with 0 unpaired electrons in rev-vdW-DF2, but 2 in r²SCAN+rVV10 and 2 in RPBE. On the surface they all began from rev-vdW-DF2's spin, so one that favours another may bind it too weakly, by up to several tenths of an eV.", "rev-vdW-DF2": -2.59, "r²SCAN+rVV10": -2.32, "optB88-vdW": -2.69, "RPBE": -0.89}], "agreement": {"margin": 0.05, "all methods but RPBE": {"on_each_member's_sign": {"agree": 8, "disagree": 0}, "on_each_pair's_order": {"agree": 25, "disagree": 1, "too_close_to_tell": 2}}, "all methods": {"on_each_member's_sign": {"agree": 8, "disagree": 0}, "on_each_pair's_order": {"agree": 24, "disagree": 3, "too_close_to_tell": 1}}, "r²SCAN+rVV10 against rev-vdW-DF2": {"on_each_member's_sign": {"agree": 8, "disagree": 0}, "on_each_pair's_order": {"agree": 25, "disagree": 1, "too_close_to_tell": 2}, "mean_difference": 0.215, "mean_absolute_difference_as_percent_of_the_mean_size": 8.8, "mean_absolute_difference_in_changes_between_members_as_percent_of_their_mean_size": 15.0}, "optB88-vdW against rev-vdW-DF2": {"on_each_member's_sign": {"agree": 8, "disagree": 0}, "on_each_pair's_order": {"agree": 26, "disagree": 0, "too_close_to_tell": 2}, "mean_difference": -0.125, "mean_absolute_difference_as_percent_of_the_mean_size": 4.3, "mean_absolute_difference_in_changes_between_members_as_percent_of_their_mean_size": 2.2}, "RPBE against rev-vdW-DF2": {"on_each_member's_sign": {"agree": 8, "disagree": 0}, "on_each_pair's_order": {"agree": 25, "disagree": 0, "too_close_to_tell": 3}, "mean_difference": 1.74, "mean_absolute_difference_as_percent_of_the_mean_size": 59.9, "mean_absolute_difference_in_changes_between_members_as_percent_of_their_mean_size": 15.7}}}]}